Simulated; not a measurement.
{"formula": "La4CuIn", "space_group": "C2/c", "property": "plasma frequency and Fermi velocity", "method": {"name": "r²SCAN", "program": "The DFT code and BoltzTraP2 26.3.1", "known_error": "In our tests on 28 metals, its plasma frequencies missed the measured ones by 13% in the median and were mostly too high, most of all in the magnets Fe and FeSn, at 1.7 and 2.6 times the measured."}, "notes": ["BoltzTraP2 interpolated the bands from 3707 irreducible k-points. The sums over the Fermi surface are at 300 K, without spin–orbit coupling. The plasma frequency is Drude's, unscreened. All electrons are taken to have one mean free path λ, which isn't calculated. Correlations that make electrons heavier are left out."], "values": {"plasma_frequency_eV": 2.23, "rms_fermi_velocity_1e5_m_per_s": 2.34, "resistivity_times_mean_free_path_1e-16_ohm_m2": 25.0, "lowest_plasma_frequency_eV": 1.69, "highest_plasma_frequency_eV": 2.51, "resistivity_times_mean_free_path_along_best_axis_1e-16_ohm_m2": 20.4, "resistivity_times_mean_free_path_along_worst_axis_1e-16_ohm_m2": 39.9}, "structure": {"cell": {"a": 9.018, "b": 14.723, "c": 6.085, "beta": 113.88}, "sites": [["La", "8f", 0.1168, 0.1944, 0.076], ["La", "8f", 0.2202, 0.4219, 0.3571], ["Cu", "4e", 0, 0.995, 0.25], ["In", "4e", 0, 0.6134, 0.25]], "relaxed_in": "r²SCAN", "starting_structure": "a calculated one from the Alexandria database"}, "ground_state": {"method": "r²SCAN", "program": "dft", "energy_above_hull_meV_per_atom": 75, "magnetic_order": "none"}, "notes_on_the_results": {"notes": ["The plasma frequency is 2.51 eV along b, 2.41 at 3° from c and 1.69 at 3° from the normal to the bc plane, with a root mean square of 2.23. On their own k-mesh, these sums have 1.07 states per eV and atom at the Fermi level.", "The resistivity times λ is 20.4 × 10⁻¹⁶ Ω m² along b, 21.8 at 3° from c and 39.9 at 3° from the normal to the bc plane, with a harmonic mean of 25.0."]}, "run_times": {"this_property": ["r²SCAN single point with band energies, 11 runs (12 atoms, 144 k-points): from 16 s (bands at 172 k-points) to 3.0 min (bands at 1,236 k-points) on 16 vCPUs, summing to 13 min.", "BoltzTraP2, band interpolation and Boltzmann transport, 4 runs (12 atoms): from 3 s (8 bands, 69 irreducible k-points) to 9 s (10 bands, 1,256 irreducible k-points) on 4 vCPUs (Intel Xeon), summing to 19 s.", "BoltzTraP2, band interpolation and Boltzmann transport (12 atoms, 10 bands, 3,707 irreducible k-points): 34 s on 32 vCPUs (Intel Xeon).", "Together these used 3.8 vCPU-hours."]}}